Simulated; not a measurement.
{"formula": "CuAuGa2Se4", "space_group": "I-4", "property": "band gap under pressure", "method": {"name": "r²SCAN, from cells of slightly less and more volume with the shape and atoms relaxed, at 0 K", "program": "dft", "known_error": "In our tests of r²SCAN on nine mostly stiff crystals without moments, the gap's dE/d ln V was on average 1.0 eV from the measured one and its dE/dP 7 meV per GPa, though a soft crystal's error per GPa can be many times that."}, "notes": ["The remaining notes are on the crystal's structure and ground state.", "The ground state's two gaps alone don't show whether spin–orbit coupling has inverted the bands.", "r²SCAN puts Cu's and Ag's filled d levels too high, so such a compound's gap is typically 0.6 to 1.1 eV too narrow, and can close."], "caution": "Some of these results are doubtful; see the notes after them.", "structure": {"cell": {"a": 5.749, "c": 11.203}, "sites": [["Cu", "2a", 0, 0, 0], ["Au", "2c", 0, 0.5, 0.25], ["Ga", "2b", 0, 0, 0.5], ["Ga", "2d", 0, 0.5, 0.75], ["Se", "8g", 0.2363, 0.2606, 0.8811]], "relaxed_in": "r²SCAN", "starting_structure": "a calculated one from the Open Quantum Materials Database"}, "values": {"gap_slope_with_pressure_meV_per_GPa": 60.8, "gap_slope_with_log_volume_eV": -4.1, "least_direct_gap_slope_with_log_volume_eV": -4.1, "hydrostatic_bulk_modulus_GPa": 67.5}, "ground_state": {"method": "r²SCAN", "program": "dft", "energy_above_hull_meV_per_atom": 50, "band_gap_eV": 0.16, "band_gap_with_spin_orbit_eV": 0.13, "magnetic_order": "none"}, "notes_on_the_results": {"notes": ["With 1% less and more volume (steps of 0.01 in ln V), and the shape and atoms relaxed, the pressure changes by +0.69 and −0.66 GPa, which is a bulk modulus of 67.5 GPa. Each 1% of volume changes a by 0.33% and c by 0.34%.", "The r²SCAN gap changes by +41 meV when squeezed and by −41 meV when stretched, so dE/d ln V is −4.10 eV and dE/dP is 60.8 meV per GPa.", "The gap stays direct, so the least direct gap has nearly the same slope.", "Its elastic constants didn't settle whether the structure is mechanically stable, and these results are for it with its symmetry kept.", "Spin–orbit coupling may invert the bands, and these values, which leave it out, could then be far off."]}, "run_times": {"this_property": ["r²SCAN relaxation in a fixed cell, 5 runs (8 atoms, 200 k-points): from 6 s (1 step) to 12 s (3 steps) on 16 vCPUs (AMD EPYC), summing to 47 s.", "r²SCAN single point with band energies, 3 runs (8 atoms, 128 k-points, bands at 97 k-points): 27 to 28 s each on 4 vCPUs (AMD EPYC), summing to 82 s.", "Together these used 18 vCPU-minutes."]}}